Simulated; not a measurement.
{"formula": "YCu7O12", "space_group": "Im-3", "property": "altermagnetism and spin splitting", "method": {"name": "r²SCAN", "program": "dft", "known_error": "Its classing of a given order agreed with a second analysis for all 137 antiferromagnets in our tests, so it is as sure as the calculated order and structure."}, "notes": ["The remaining notes are on the crystal's structure and ground state.", "r²SCAN can choose the wrong magnetic order, or give one to a crystal that really has none."], "caution": "The crystal's structure or ground state is in some doubt; see the notes after the results.", "structure": {"cell": {"a": 7.227}, "sites": [["Y", "2a", 0, 0, 0], ["Cu", "6b", 0, 0.5, 0.5], ["Cu", "8c", 0.25, 0.25, 0.25], ["O", "24g", 0, 0.1691, 0.3075]], "relaxed_in": "r²SCAN", "starting_structure": "a calculated one from the Materials Project"}, "values": {"is_altermagnet": false, "largest_spin_moment_within_a_sphere_μB": 0.76, "best_other_order_less_best_altermagnet_meV_per_magnetic_atom": -67}, "ground_state": {"method": "r²SCAN", "program": "dft", "energy_above_hull_meV_per_atom": 24, "magnetic_order": "antiferromagnetic"}, "notes_on_the_results": {"notes": ["In the calculated order, spins are opposed in all of the Cu2–Cu2 pairs at 3.61 Å and in none at 5.11 Å. An element's sites are numbered as they come in the structure. The real crystal's pattern can be another.", "It isn't an altermagnet, since a translation takes one spin's atoms to the other's, which makes the two spins' bands the same at every k-point. Of the orders that were searched, the best altermagnet lies 67 meV per magnetic atom higher. That compares the best order of each sort on the structure and k-points of the search's rougher runs, and so leaves out what each gains by relaxing.", "The remaining notes are on the crystal's structure and ground state.", "Without a U, the gap in r²SCAN of a compound with moments on an open d shell can be several times too narrow."]}}